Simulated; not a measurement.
{"formula": "Rb2Pa2S5", "space_group": "Cmce", "property": "effective masses", "method": {"name": "r²SCAN+rVV10 without spin–orbit coupling or phonons, as the bare bands' conductivity masses, averaged over each edge's carriers at 300 K", "program": "The DFT code and BoltzTraP2 26.3.1"}, "notes": ["A carrier's mass is the harmonic mean over directions.", "The distance to the next band is the least at one k-point, among the states within 0.1 eV of the edge.", "A density-of-states mass is that of one band with both spins which would hold as many carriers.", "The moments are held in their order, which a real crystal may have lost at 300 K. Another order, even of nearly the same energy, can halve or double a heavy mass.", "Values are capped at 50 mₑ. A heavier mass is only rough, and the interpolation's noise can make it far too light.", "In reality an actinide's 5f bands are much changed by spin–orbit coupling and by correlation, which are left out, so the figures for any edge that is made of them are only a rough guide.", "Coordinates of k are in the reciprocal axes of the conventional cell.", "The remaining notes are on the crystal's structure and ground state.", "Few compounds of Pa have been made, so a missing competing phase is likelier than usual.", "A partly filled 5f shell has several states in r²SCAN, and a calculation can end in one that is up to 0.1 eV per atom above the lowest, with another gap and another ranking of the magnetic orders.", "r²SCAN puts the filled 5f levels of protactinium too high and the empty ones too low, so the real gap may be much wider than r²SCAN's.", "The ground state's two gaps alone don't show whether spin–orbit coupling has inverted the bands.", "r²SCAN+rVV10 can choose the wrong magnetic order, or give one to a crystal that really has none."], "caution": "Some of these results are doubtful; see the notes after them.", "structure": {"cell": {"a": 15.939, "b": 7.631, "c": 7.634}, "sites": [["Rb", "8d", 0.2085, 0, 0], ["Pa", "8f", 0, 0.1599, 0.3401], ["S", "4a", 0, 0, 0], ["S", "16g", 0.1087, 0.146, 0.6458]], "relaxed_in": "r²SCAN+rVV10", "starting_structure": "a calculated one from the Alexandria database"}, "values": {"electron_mass_mₑ": 7.6, "electron_masses_by_direction_mₑ": {"along c": 5.2, "along b": 5.8, "along a": 33}, "electron_density_of_states_mass_mₑ": 8.6, "effective_density_of_conduction_states_at_300_K_per_cm3": 6.3e+20, "conduction_bottom_at": "near k = (0, 0.53, 0.4)", "distance_to_the_next_conduction_band_of_its_spin_eV": 0.0, "distance_to_the_conduction_bottom_of_the_other_spin_eV": 0.04, "hole_mass_mₑ": 4.5, "hole_masses_by_direction_mₑ": {"along c": 3.1, "along b": 3.1, "along a": "over 50"}, "hole_density_of_states_mass_mₑ": 2.9, "effective_density_of_valence_states_at_300_K_per_cm3": 1.2e+20, "valence_top_at": "zone-boundary point k = (1, 0, 0)", "distance_to_the_next_valence_band_of_its_spin_eV": 0.12, "distance_to_the_valence_top_of_the_other_spin_eV": 1.7}, "ground_state": {"method": "r²SCAN+rVV10", "program": "dft", "energy_above_hull_meV_per_atom": 0, "magnetic_order": "ferromagnetic", "kind_of_order_is_decided_in_this_method": false}, "notes_on_the_results": {"notes": ["Holes, whose edge lies at the zone-boundary point k = (1, 0, 0): 3.06 mₑ along c, 3.06 along b and 140 along a, with a harmonic mean of 4.54. Their density-of-states mass, that of one band with both spins which would hold as many carriers as all their valleys do, is 2.90 mₑ. At the edge's own wavevector, the next band of its spin lies 0.33 eV lower. Among the states within 0.1 eV of the edge, that vertical distance falls to about 0.12 eV. The other spin's edge lies about 1.70 eV lower.", "HSE06 puts the conduction bottom at zone-boundary point k = (1, 0, 0), so the electrons' masses may differ from these.", "HSE06 puts the valence top at Γ, so the holes' masses may differ from these.", "The gap of these bands, 0.12 eV, is well under HSE06's, 0.76, so their edges may be other states than the real ones, or have other shapes.", "The remaining notes are on the crystal's structure and ground state.", "The ground state's moments on protactinium are the spins alone, without the orbital moments that spin–orbit coupling brings. The real moments on protactinium, and their order, may be quite different, or they may vanish.", "The magnetic order is undecided, since the lowest states are too close to rank with confidence."], "on_the_method": {"known_error": "We have no test on magnets or on bands as narrow as its electrons' and holes', whose masses depend strongly on the functional, and whose real carriers often hop as small polarons."}}, "run_times": {"this_property": ["r²SCAN+rVV10 single point with band energies, 6 runs (18 atoms, 144 k-points, spin-polarised): from 33 s (bands at 36 k-points) to 3.4 min (bands at 320 k-points) on 16 vCPUs, summing to 9.1 min.", "BoltzTraP2, band interpolation and Boltzmann transport (18 atoms, 16 bands, 348 irreducible k-points): 6 s on 4 vCPUs (Intel Xeon).", "Together these used 2.4 vCPU-hours."]}}